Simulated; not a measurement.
{"formula": "Cs3AsSe4", "space_group": "Pnma", "property": "relaxed structure and formation energy", "method": {"name": "r²SCAN+rVV10", "program": "dft"}, "notes": ["A learned potential took the relaxation's first steps, and DFT finished it. No distortion of lower symmetry was looked for, except any that an order of spins or orbitals brings, so the crystal may be unstable against one.", "The hull is built from a list of measured and predicted phases of these elements, in the same method. Most of those were relaxed by a learned potential and then loosely by DFT, which in a few left the potential's cell as it was.", "A label such as Cs1 counts that element's sites, in the structure's order.", "The formation energy is relative to bcc Cs, grey As and trigonal Se.", "Our list of phases has no other structure of this formula, so none was compared.", "The gap in r²SCAN+rVV10 is typically 20 to 30% too narrow, by our tests."], "values": {"formation_energy_eV_per_atom": -1.036, "energy_above_hull_meV_per_atom": 0, "cohesive_energy_eV_per_atom": 3.06, "band_gap_eV": 1.79, "gap_is_direct": true, "least_direct_gap_eV": 1.79, "density_g_per_cm3": 4.36, "volume_Å3_per_atom": 37.58, "magnetic_order": "none", "dimensions_of_bonding": 3, "is_polar": false, "nearest_neighbours_Å": {"As–Se": 2.32, "Cs–Se": 3.5}, "neighbours": {"Cs1": "7 Se (5 at 3.50 to 3.74 and 2 at 4.24 Å) and 2 Cs at 4.19 Å [2 more Se at 4.57 Å]", "Cs2": "7 Se at 3.57 to 3.73 Å [1 more Se at 4.51 Å]", "As": "4 Se (3 at 2.32 and 1 at 2.34 Å) [AsSe₄ tetrahedron]", "Se1": "1 As at 2.34 Å and 6 Cs at 3.60 to 3.73 Å", "Se2": "1 As at 2.32 Å and 5 Cs (1 at 3.50, 2 at 3.57 and 2 at 3.59 Å)", "Se3": "1 As at 2.32 Å and 5 Cs (4 at 3.66 to 3.74 and 1 at 4.24 Å)"}, "shortest_distances_of_other_pairs_Å": {"Cs–As": 4.05}, "lowest_mixture_of_other_formulas": [{"formula": "Cs3AsSe3", "space_group": "P2_1/c", "share_of_atoms": 0.438, "formation_energy_eV_per_atom": -1.118, "structure_is_by_analogy": true}, {"formula": "Cs2Se3", "space_group": "Cmc2_1", "share_of_atoms": 0.312, "formation_energy_eV_per_atom": -1.013, "structure_is_from": "the Materials Project"}, {"formula": "CsAsSe2", "space_group": "P2_1/c", "share_of_atoms": 0.25, "formation_energy_eV_per_atom": -0.763, "structure_is_from": "the Materials Project"}], "energy_above_that_mixture_meV_per_atom": -40}, "structure": {"cell": {"a": 9.973, "b": 11.903, "c": 10.132}, "sites": [["Cs", "4c", 0.1548, 0.25, 0.0959], ["Cs", "8d", 0.0389, 0.5391, 0.3018], ["As", "4c", 0.2277, 0.25, 0.5263], ["Se", "4c", 0.0143, 0.25, 0.4308], ["Se", "4c", 0.2088, 0.25, 0.7544], ["Se", "8d", 0.1606, 0.5878, 0.962]], "relaxed_in": "r²SCAN+rVV10", "before_relaxation": {"source": "a calculated one from the Materials Project", "space_group": "Pnma", "cell": {"a": 10.137, "b": 12.054, "c": 10.33}, "sites": [["Cs", "4c", 0.1551, 0.25, 0.0904], ["Cs", "8d", 0.0433, 0.5405, 0.302], ["As", "4c", 0.23, 0.25, 0.5252], ["Se", "4c", 0.0218, 0.25, 0.4278], ["Se", "4c", 0.2046, 0.25, 0.7488], ["Se", "8d", 0.1582, 0.5898, 0.9645]]}}, "notes_on_the_results": {"notes": ["The relaxed crystal is itself among the listed phases, one from the Materials Project, and the Materials Project or the COD lists a sample in its space group.", "No moments survive from a start with parallel spins.", "The band gap is direct, at Γ."], "on_the_method": {"known_error": "On compounds with a large volume per atom in our tests, it missed measured formation enthalpies by 0.06 eV per atom and volumes by 1.7% on average. Its competing phases and elements may have used any of our builds. Put on one zero, their energies agreed within 0.13 meV per atom in nine of ten, but about one magnetic run in fifty ended in another state."}}, "run_times": {"relaxation_and_ground_state": ["The learned potential PET-MAD, first guess at the structure, which DFT may not use (32 atoms): 14 s on 4 vCPUs (AMD EPYC).", "r²SCAN+rVV10 single point (32 atoms, 8 k-points, spin-polarised): 23 s on 16 vCPUs (AMD EPYC).", "r²SCAN+rVV10 relaxation, 2 runs (32 atoms): 21 s (36 k-points, 2 steps) and 23 s (8 k-points, 7 steps) on 16 vCPUs (AMD EPYC).", "r²SCAN+rVV10 single point with band energies, 2 runs (32 atoms, 8 k-points): 20 s (bands at 18 k-points) and 37 s (bands at 46 k-points) on 16 vCPUs (AMD EPYC).", "Together these used 34 vCPU-minutes."]}}